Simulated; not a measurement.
{"formula": "YScTi2Ge2", "space_group": "P4mm", "property": "altermagnetism and spin splitting", "method": {"name": "r²SCAN", "program": "dft", "known_error": "Its classing of a given order agreed with a second analysis for all 137 antiferromagnets in our tests, so it is as sure as the calculated order and structure."}, "notes": ["The remaining notes are on the crystal's structure and ground state.", "r²SCAN can give a metal moments that are too large, or that the real one lacks, and can choose the wrong order."], "structure": {"cell": {"a": 3.978, "c": 7.55}, "sites": [["Y", "1a", 0, 0, 0], ["Sc", "1b", 0.5, 0.5, 0.3071], ["Ti", "2c", 0.5, 0, 0.6427], ["Ge", "1a", 0, 0, 0.3944], ["Ge", "1b", 0.5, 0.5, 0.8931]], "relaxed_in": "r²SCAN", "starting_structure": "a calculated one from the Open Quantum Materials Database"}, "values": {"is_altermagnet": false, "largest_spin_moment_within_a_sphere_μB": 0.71}, "ground_state": {"method": "r²SCAN", "program": "dft", "energy_above_hull_meV_per_atom": 13, "magnetic_order": "antiferromagnetic"}, "notes_on_the_results": {"notes": ["In the calculated order, spins are parallel out to 6.29 Å, and opposed in all of the Ti–Ti pairs at 7.55 Å and in none at 7.96 Å. The real crystal's pattern can be another.", "It isn't an altermagnet, since a translation takes one spin's atoms to the other's, which makes the two spins' bands the same at every k-point. None of the orders that were searched is one."]}}